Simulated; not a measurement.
{"film": "amorphous In–Zn oxide (In:Zn = 5:1)", "defect": "one added H", "method": "Plane-wave PAW DFT in VASP 6.6.1, with the potentials In_d, Ga_d_GW, Zn, O and H, at 450 eV, in a periodic amorphous cell of about 72 metal atoms, made self-consistent at the one k-point (¼, ¼, ¼). Each run begins with a rough one in PBEsol, which in a charged cell gives a BRMIX warning, as it starts from neutral atoms. Every run is a single point at a structure that r²SCAN relaxed in our DFT code, in a cell that a learned potential had quenched. A defect's structure is a minimum from a search about one site. It needn't be the lowest there, nor its charge the stable one. The cell has one defect for about 100 O, and a uniform background cancels any charge. Its O are matched to the perfect film's by the least movement, which also names any vacant site, and a distance from the defect is from the nearest of that site and its H. r²SCAN and LAK are meta-GGAs, and HSE06 is a screened hybrid. A shift is a core electron's binding energy, as XPS sees it, less its element's mean in the perfect cell. An initial-state shift has no hole, and is that of the depth of r²SCAN's 1s level, for the metals too. A shift with the hole comes from the cost in total energy of taking an electron from one atom's O 1s, In 3d, Ga 2p or Zn 2p shell and out of the cell, while the valence electrons relax, without spin, and the atoms and the other core electrons are held. That cost less the 1s level's depth is set against its mean over eight O, or two atoms of that metal, drawn at random from the perfect cell, and the difference is added to the initial-state shift. A defect's cell is aligned with the perfect one on the levels of the half of the atoms that lie furthest from the defect. The atoms described are any hydroxyl's O, the nearest metal to any H on metal and, where electrons are trapped, the nearby metal or pair of metals whose spheres gain most s electrons in r²SCAN. Beside an H, those must also match the metals that hold the electrons in our DFT code. If that leaves no O or no metal, the most changed one is added, which is that within 4 Å whose 1s level the defect moves most, up or down. In, Ga and Zn count as bonded to O within 2.65, 2.35 and 2.5 Å, and to H within 2.45, 2.2 and 2.25, and H to O within 1.3.", "film's_making": "The film is modelled by 7 cubic, periodic and stoichiometric cells of 174 atoms, with no surface and no hydrogen of their own. A learned potential cooled each from a melt, at 30 K/ps from 1,900 to 700 K, at no pressure. Most compositions were cooled more slowly, but those like this one then tend to crystallise. 1 more of this film's cells was dropped for beginning to crystallise. r²SCAN relaxed the cells to zero pressure, though a cube keeps a shear stress of about 1 GPa, and aged them: it put a vacancy (neutral, and +2) or a proton at each O, or a hydride beside each metal atom, relaxed, undid that and relaxed again, and kept any form that was over 0.04 eV lower with no O–O or metal–metal bond. A wider search can still find lower ones. A sputtered or ALD film isn't made so, and its structure may differ.", "known_errors": "An initial-state shift can have the wrong sign beside a defect: in our first 450 or so defects, r²SCAN's hole added 0.4 to 1.0 eV at a hydroxyl, and took 0.3 to 1.0 eV from a metal with trapped electrons, 0.2 ± 0.1 from a hydride's metal and 0.1 ± 0.2 from an O beside a vacancy. Beside a charged defect that was alone, with no free carriers, the shifts would be roughly 0.2 eV higher for each positive charge and lower for each negative one, which can be 100% of them, and that isn't added. The few drawn atoms leave the zero of the shifts with a hole unsure by about 0.04 eV, or 8% of a shift of 0.5 eV. In five defects' cells, a cutoff of 600 eV or four k-points moved r²SCAN's shifts by at most 0.01 eV, or 2% of their mean size. Between gases, such shifts were within about 5% of those of PySCF with all electrons, though each metal had only two or three gases. No larger cell was tried, and no second code has repeated a film.", "lab_check": "Against hydroxyls' measured O 1s shifts in eight crystalline hydroxides and oxyhydroxides, r²SCAN's were 14% (0.16 eV) off on average, mostly too small, which passes our bar of 25%. LAK's and HSE06's were 12% off. In amorphous InGaZnO₄, ZnGa₂O₄ and ZnAl₂O₄, seven separations of O 1s from a metal's line, less the same in that metal's own oxide, were 92% (0.23 eV) off in r²SCAN, which misses that bar, though the sources themselves scatter by 0.1 to 0.3 eV. The shifts of metal–metal bonds in GaSe and InSe had the right sign and were 33% too small, but are too few for a test. No shift at a vacancy or a hydride was checked.", "series": "XPS shifts: added H atoms in amorphous In–Zn oxide (In:Zn = 5:1)", "cell": {"name": "cell 2, site 84", "atoms_with_no_defect": "In60 Zn12 O102", "side_Å": 13.31, "film's_density_g/cm³": 6.63}, "charge": "+1", "hydrogen_is": "a hydroxyl", "atoms_within_4_Å_of_the_defect_or_described_below,_by_their_numbers_in_this_cell,_xyz_in_Å": "H 174: 0.00 0.00 0.00; O 113: 0.52 0.31 -0.80; O 87: -0.72 -0.69 1.35; In 34: 2.40 -0.62 -0.38; In 46: 0.05 2.48 -0.93; In 14: -1.85 -1.98 0.15; O 92: -1.94 2.00 0.04; O 127: 2.31 0.40 1.56; In 16: -0.40 -0.42 -2.82; O 149: 1.50 -2.34 0.80; O 150: -1.10 -2.12 -1.80; In 36: -2.25 0.65 1.86; In 25: 0.94 -1.35 2.55; O 162: -1.29 1.41 -2.52; In 39: 1.00 1.93 2.45; O 84: -3.34 -0.43 0.19; O 155: 1.06 3.19 0.79; O 91: -1.03 2.31 2.65; In 58: -3.26 1.04 -1.40; O 130: 1.47 -0.79 -3.43; O 125: 3.71 0.69 -1.20", "atoms": [{"line": "O 1s of atom 113", "is": "a hydroxyl's O", "neighbours_(and_how_many_O_each_metal_has)": "In at 2.14 Å (5 O), In at 2.22 Å (6 O), In at 2.33 Å (5 O); H at 1.001 Å", "from_the_defect_Å": 1.0, "in_the_perfect_film": "In at 2.07 Å (5 O), In at 2.07 Å (5 O), In at 2.14 Å (5 O)", "moved_from_there_Å": 0.25, "initial-state_shift_in_r²SCAN_eV": 1.14, "of_which_the_change_from_the_perfect_film_eV": 1.17, "shift_with_the_hole_eV": {"r²SCAN": 1.82, "LAK": 1.97, "HSE06": 1.84}}, {"line": "In 3d of atom 16", "is": "the most changed metal within 4 Å", "neighbours": "O at 2.00, 2.06, 2.10, 2.18 and 2.33 Å; nearest metal In at 3.24 Å", "from_the_defect_Å": 2.87, "in_the_perfect_film": "O at 2.00, 2.06, 2.11, 2.14 and 2.24 Å; nearest metal In at 3.25 Å", "moved_from_there_Å": 0.03, "initial-state_shift_in_r²SCAN_eV": 0.15, "of_which_the_change_from_the_perfect_film_eV": 0.36, "shift_with_the_hole_eV": {"r²SCAN": 0.17, "LAK": 0.16, "HSE06": 0.2}}], "other_atoms_within_4_Å": {"columns": "the atom (and its neighbours), its distance from the defect in Å, its initial-state shift in r²SCAN, and the change in that from the perfect film, in eV", "rows": ["O 87 (In3, was In4) 1.68 0.44 -0.06", "In 34 (5 O) 2.50 -0.06 0.18", "In 46 (6 O, was 5 O) 2.65 0.10 0.12", "In 14 (5 O) 2.72 0.40 -0.01", "O 92 (In4) 2.79 0.07 0.01", "O 127 (In4) 2.82 0.18 -0.04", "O 149 (In4) 2.89 -0.28 -0.09", "O 150 (In4) 2.99 0.46 0.02", "In 36 (6 O) 3.00 -0.20 -0.12", "In 25 (6 O) 3.03 -0.27 -0.03", "O 162 (In4) 3.16 0.08 0.13", "In 39 (5 O) 3.27 0.25 0.01", "O 84 (In4) 3.37 0.40 0.00", "O 155 (In3) 3.46 -0.06 0.02", "O 91 (In3Zn) 3.66 -0.07 -0.09", "In 58 (6 O) 3.70 0.26 0.11", "O 130 (In3) 3.81 0.05 0.16", "O 125 (In2Zn) 3.96 -0.72 -0.07"]}, "initial-state_shifts_in_r²SCAN_of_the_cell's_101_O_other_than_a_hydroxyl's": {"mean_change_from_the_perfect_film_of_the_11_within_4_Å_eV": 0.0, "greatest_eV": {"here": 0.62, "at_the_same_sites_in_the_perfect_film": 0.62}, "number_over_+0.8_eV": {"here": 0, "at_the_same_sites_in_the_perfect_film": 0}}, "rough_addition_to_the_shifts_beside_the_defect_if_it_were_alone,_with_no_background_or_free_carriers,_as_a_point_charge_in_the_film's_calculated_static_permittivity_eV": 0.16, "mean_seconds_for_one_hole_on_16_vCPUs,_with_the_last_two_starting_from_r²SCAN's_orbitals": {"the start in PBEsol": 213, "r²SCAN": 326, "LAK": 474, "HSE06": 2304}, "run_times": ["r²SCAN ground state, with core levels and field gradients, in VASP, 2 runs (174 to 175 atoms): 466 to 627 s each on 16 vCPUs (AMD EPYC, Intel Xeon).", "single points with a core hole in r²SCAN, then LAK, then HSE06, in VASP, 2 runs (175 atoms): 2,974 to 3,662 s each on 16 vCPUs (AMD EPYC, Intel Xeon).", "LAK ground state, with core levels and field gradients, in VASP (175 atoms): 989 s on 16 vCPUs (Intel Xeon).", "HSE06 ground state, with core levels and field gradients, in VASP (175 atoms): 2,285 s on 16 vCPUs (Intel Xeon)."]}